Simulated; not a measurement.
{"series": "Joins of Ru(0001) and Co(0001)", "what_changes": "the share of the two first planes' atoms that have changed places", "about": "These values are gathered from the members' own records, and the series may have further members that aren't given here. A pair of members is compared in the methods that have both. The methods disagree on it if two put it in opposite orders, each by more than any stated margin, and it's otherwise too close to tell if one is within that margin. Signs are counted likewise. A percentage is null where the mean size is within the margin. Agreement between methods doesn't show that they're right.", "quantities": [{"quantity": "the specific resistance at 300 K, in fΩ m²", "methods_and_checks": ["Landauer transmission at zero bias between perfect leads, by plane-wave DFT, with every method on one structure. The value is 1/G − (1/G₁ + 1/G₂)/2, where G₁ and G₂ are the ballistic conductances of the two leads alone. In a magnet each spin's resistance is found alone, and the two are combined in parallel. This method missed its lab check. On sharp joins of 27 pairs of elemental metals, the main method differed from the resistances measured in cold, mostly sputtered multilayers by a factor of 1.8 on average, with 16 too high, and several off by over threefold. A magnet counted by a quarter of the sum of its two spins' resistances. Without the 4 pairs that mix most in those samples the mean factor was 1.6. Where two pairs' measurements differ by over 75%, it ordered them rightly 83% of the time. Through a layer of h-BN it was many orders of magnitude under the one measurement, whose transferred sheet may not have been in clean contact. We found no usable measurement for a conducting liner, a residue or a compound's join."], "members": [{"member": "none"}, {"member": "about 25%"}, {"member": "about 50%"}]}, {"quantity": "the work of adhesion (the least, where several interfaces were parted), in J/m²", "methods_and_checks": ["Plane-wave DFT, at 0 K, with the other methods as single points. Works of adhesion missed our lab check, on 12 similar pairs, nearly all with Cu. Clean cells at 0 K differed from the measurements, most of which were made hot, by 99% of their size on average (10 too high)."], "members": [{"member": "none"}, {"member": "about 25%"}, {"member": "about 50%"}]}]}